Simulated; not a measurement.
{"formula": "Y5Ga2Sn", "space_group": "I4/mcm", "property": "electric field gradients and quadrupole couplings", "method": {"name": "r²SCAN", "program": "dft", "known_error": "In our tests on 74 crystals, none a known magnet or with a U, 83 quadrupole couplings lay typically 10% from the measured ones, but small ones can be far off, and in four salts with nearly degenerate d orbitals Fe's Mössbauer splittings were mostly 1.6 to 3 times too large."}, "notes": ["The gradients are for atoms at rest. Vzz is the tensor's principal value of largest size. A coupling is the size of eQVzz/h, for the isotope's tabulated quadrupole moment Q (Stone, IAEA, INDC(NDS)-0833, 2021). A site's number counts its element's sites in the structure's order.", "Spin–orbit coupling is left out, which can move the gradients at and beside Sn. In our tests it moved some heavy elements' by next to nothing, and Bi's in Bi₂Se₃ by over half.", "The gradients are those of the magnetic state, whose order, uneven filling of the orbitals or slight distortion can give a site a gradient or an asymmetry that the structure's symmetry forbids. Where it makes a site's atoms differ, the largest is given. An NQR line leaves out the hyperfine field of that order, which would split it."], "caution": "Some of these results are doubtful; see the notes after them.", "structure": {"cell": {"a": 7.867, "c": 13.812}, "sites": [["Y", "4c", 0, 0, 0], ["Y", "16l", 0.163, 0.663, 0.1428], ["Ga", "8h", 0.3701, 0.8701, 0], ["Sn", "4a", 0, 0, 0.25]], "relaxed_in": "r²SCAN", "starting_structure": "a calculated one from the Open Quantum Materials Database"}, "values": {"sites": {"Y1": {"Vzz_1e21_V_per_m2": 11.6, "asymmetry": 0.0}, "Y2": {"Vzz_1e21_V_per_m2": -1.68, "asymmetry": 0.14}, "Ga": {"Vzz_1e21_V_per_m2": 5.55, "asymmetry": 0.65, "Vzz_axis": "at right angles to c (towards a neighbouring Ga)", "isotope": "69Ga", "quadrupole_coupling_size_MHz": 22.9, "highest_NQR_line_MHz": 12.3}, "Sn": {"Vzz_1e21_V_per_m2": 1.98, "asymmetry": 0.0}}}, "ground_state": {"method": "r²SCAN", "program": "dft", "energy_above_hull_meV_per_atom": 0, "magnetic_order": "ferromagnetic", "kind_of_order_is_decided_in_this_method": false}, "notes_on_the_results": {"notes": ["By Löwdin's projections, Ga's p orbital along the axis of Vzz holds 0.76 electrons, and the two across it 0.98 each on average. These counts move charge from anions to cations, so they compare only between sites with like neighbours, and to about 0.03 electron. In our tests such counts followed large changes of a gradient, but not always those of about 10%.", "At Y1, Y2 and Sn, a coarser mesh of k-points may change the gradient by up to a quarter, or by 0.04 × 10²¹ V/m² where it is small.", "The remaining notes are on the crystal's structure and ground state.", "The magnetic order is undecided, since the lowest states are too close to rank with confidence. DFT often gives a metal weak moments that the real one lacks, so this one's may not be real."]}, "run_times": {"this_property": ["r²SCAN single point with electric field gradients, 2 runs (16 atoms, spin-polarised): 38 s (200 k-points) and 70 s (432 k-points) on 16 vCPUs (AMD EPYC).", "r²SCAN single point (16 atoms, 200 k-points, spin-polarised): 47 s on 16 vCPUs (AMD EPYC).", "Together these used 41 vCPU-minutes."]}}